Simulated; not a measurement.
{"formula": "YFe3Si2", "space_group": "P6_3/mmc", "property": "relaxed structure and formation energy", "method": {"name": "r²SCAN", "program": "dft", "known_error": "On magnetic metals in our tests, it missed measured formation enthalpies by 0.08 eV per atom and volumes by 2% on average. Its competing phases and elements may have used any of our builds. Put on one zero, their energies agreed within 0.13 meV per atom in nine of ten, but about one magnetic run in fifty ended in another state."}, "notes": ["A learned potential took the relaxation's first steps, and DFT finished it. No distortion of lower symmetry was looked for, except any that an order of spins or orbitals brings, so the crystal may be unstable against one.", "The hull is built from a list of measured and predicted phases of these elements, in the same method. Most of those were relaxed by a learned potential and then loosely by DFT, which in a few left the potential's cell as it was.", "In our tests the cohesive energies of 22 transition metals missed by 0.4 eV per atom on average, and a compound carries its elements' errors in proportion.", "The states at the Fermi level are averaged over about 0.1 eV.", "A label such as Fe1 counts that element's sites, in the structure's order.", "The formation energy is relative to hcp Y (ferromagnetic in r²SCAN, unlike the real metal; the moments lower that metal by about 40 meV per Y atom), ferromagnetic bcc Fe and diamond Si.", "Our list of phases has no other structure of this formula, so none was compared.", "r²SCAN puts the magnetic metals Cr, Fe and Co too low in energy beside many of their compounds, so one that has been made can seem unstable, most of all where that element is among its competing phases. In our tests, the formation energies of CoSb, Co₂P, Zr₂Co, HfCo₂, FeGe, FeSi and Cr₃Si lay about 0.1 to 0.2 eV per atom above measured ones, but those of Pt's alloys with Cr or Fe (CrPt₃, FePt, FePt₃ and Fe₃Pt) lay about as far below.", "r²SCAN can give a metal moments that are too large, or that the real one lacks, and can choose the wrong order."], "values": {"formation_energy_eV_per_atom": -0.491, "energy_above_hull_meV_per_atom": 0, "cohesive_energy_eV_per_atom": 5.07, "band_gap_eV": 0.0, "states_at_fermi_level_per_eV_per_atom": 0.45, "unenhanced_sommerfeld_coefficient_mJ_per_K2_per_mol_of_atoms": 1.06, "density_g_per_cm3": 5.78, "volume_Å3_per_atom": 14.97, "magnetic_order": "ferromagnetic", "kind_of_order_is_decided_in_this_method": true, "net_moment_μB_per_formula_unit": 5.88, "dimensions_of_bonding": 3, "is_polar": false, "nearest_neighbours_Å": {"Fe–Si": 2.33, "Fe–Fe": 2.47, "Y–Si": 2.98}, "neighbours": {"Y": "6 Si at 2.98 Å and 8 Fe (6 at 3.30 and 2 at 3.32 Å)", "Fe1": "6 Fe at 2.47 Å, 6 Si at 2.68 Å and 2 Y at 3.32 Å", "Fe2": "4 Si (3 at 2.33 and 1 at 2.34 Å), 3 Fe at 2.47 Å and 3 Y at 3.30 Å [3 more Fe at 2.95 Å]", "Si": "7 Fe (3 at 2.33, 1 at 2.34 and 3 at 2.68 Å) and 3 Y at 2.98 Å"}, "shortest_distances_of_other_pairs_Å": {"Si–Si": 3.62, "Y–Y": 3.95}, "lowest_mixture_of_other_formulas": [{"formula": "YFe2Si2", "space_group": "I4/mmm", "share_of_atoms": 0.833, "formation_energy_eV_per_atom": -0.578, "structure_is_from": "the Materials Project"}, {"formula": "Fe", "share_of_atoms": 0.167}], "energy_above_that_mixture_meV_per_atom": -10}, "structure": {"cell": {"a": 3.954, "c": 13.267}, "sites": [["Y", "2b", 0, 0, 0.25], ["Fe", "2a", 0, 0, 0], ["Fe", "4f", "1/3", "2/3", 0.0703], ["Si", "4f", "1/3", "2/3", 0.6059]], "relaxed_in": "r²SCAN", "before_relaxation": {"source": "a calculated one from the Alexandria database", "space_group": "P6_3/mmc", "cell": {"a": 3.949, "c": 13.078}, "sites": [["Y", "2b", 0, 0, 0.25], ["Fe", "2a", 0, 0, 0], ["Fe", "4f", "1/3", "2/3", 0.0678], ["Si", "4f", "1/3", "2/3", 0.6092]]}}, "notes_on_the_results": {"notes": ["The relaxed crystal is itself among the listed phases, one from Alexandria."]}, "run_times": {"relaxation_and_ground_state": ["The learned potential PET-OMat, first guess at the structure, which DFT may not use (12 atoms): 7 s on 4 vCPUs (AMD EPYC).", "r²SCAN single point, 13 runs (12 atoms): from 9 s (300 k-points, light settings) to 57 s (300 k-points, spin-polarised, light settings) on 4 vCPUs (AMD EPYC), summing to 5.4 min.", "r²SCAN single point, 12 runs (spin-polarised): from 8 s (12 atoms, 300 k-points, light settings) to 86 s (48 atoms, 120 k-points) on 16 vCPUs (AMD EPYC), summing to 5.2 min.", "r²SCAN relaxation, 4 runs (spin-polarised): from 18 s (12 atoms, 300 k-points, 6 steps) to 71 s (48 atoms, 72 k-points, 6 steps) on 16 vCPUs (AMD EPYC), summing to 2.8 min.", "r²SCAN single point with band energies (12 atoms, 676 k-points, bands at 123 k-points, spin-polarised): 23 s on 16 vCPUs (AMD EPYC).", "Together these used 2.6 vCPU-hours."]}}